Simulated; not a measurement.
{"formula": "CsTaCl2F4", "space_group": "P4_2/mcm", "property": "orbital make-up of the electronic states", "method": {"name": "r²SCAN, with Löwdin's projections of the states", "program": "our DFT code", "known_error": "In our tests on 61 crystals, our DFT code and VASP agreed within 0.05 eV on a centre and 1 point on a share nine times in ten, but another choice of orbitals often changes a share by 10 to 60% of itself, and typically moves a centre by 0.1 eV, or by 0.3 for an early metal's d and 0.7 for a metal's p."}, "notes": ["Our DFT code projects the states on free atoms' orbitals, made orthogonal by Löwdin's method, and our own script averages over energy, so counts and shares are approximate.", "A shell's centre is the mean energy of the middle 80% of its filled states, over all its element's atoms, and its marks are the means around their 10% and 90% points. Its count includes its share of the bonds, so a formally empty shell has one too.", "What a shell has below the lowest energy that is counted, as in the 2s bands of N, O and F, is left out, so its count can be short.", "Energies are from the valence-band top, and states are counted down to −12 eV, or −17 for Cs 5p. A shell may have gaps between its marks, so its centre is a mean and needn't be a level. Weight in a distant band can pull a mark far out, and the centre too.", "The shares of the highest filled and the lowest empty state are means over any states that are degenerate with them. Those within 0.3 eV can differ, since a flatter band nearby can outweigh that state.", "The rest of the states lies in shells that aren't named, such as most elements' outer s, or in no orbital, as between the atoms. Most metals' empty p shells aren't projected on, so their neighbours' counts and shares take in part of that weight.", "The empty d shell of Cs isn't projected on, so the other atoms' shares take in part of that weight.", "These states are calculated without spin–orbit coupling, which would split Cs 5p and Ta 5d.", "The remaining notes are on the crystal's structure and ground state.", "The gap of a halide in r²SCAN is typically 25 to 35% too narrow, by our tests.", "With spin–orbit coupling a gap in r²SCAN is usually too narrow, so it needn't be nearer the real one than the gap without."], "structure": {"cell": {"a": 5.847, "c": 11.959}, "sites": [["Cs", "2b", 0, 0, 0.25], ["Ta", "2c", 0.5, 0.5, 0], ["Cl", "4i", 0.2136, 0.2136, 0], ["F", "8o", 0.3381, 0.3381, 0.3871]], "relaxed_in": "r²SCAN", "starting_structure": "a calculated one, made by putting other elements into a structure from the Materials Project or the Crystallography Open Database and relaxing it with the learned potential PET-OMat"}, "values": {"filled_shells": {"Cs 5p": {"electrons_per_atom": 6.0, "centre_eV": -5.14, "lower_mark_eV": -5.3, "upper_mark_eV": -4.3}, "Ta 5d": {"electrons_per_atom": 2.2, "centre_eV": -3.59, "lower_mark_eV": -4.6, "upper_mark_eV": -2.1}, "Cl 3p": {"electrons_per_atom": 5.4, "centre_eV": -0.66, "lower_mark_eV": -2.8, "upper_mark_eV": -0.1}, "F 2p": {"electrons_per_atom": 5.5, "centre_eV": -2.81, "lower_mark_eV": -4.4, "upper_mark_eV": -1.7}}, "shares_within_0.3_eV_of_the_valence_band_top_percent": {"Cl 3p": 85, "F 2p": 12, "Ta 5d": 2, "the rest": 1}, "shares_within_0.3_eV_of_the_conduction_band_bottom_percent": {"Ta 5d": 71, "F 2p": 13, "Cl 3p": 10, "the rest": 5}, "shares_of_the_highest_filled_state_percent": {"Cl 3p": 85, "F 2p": 11, "Ta 5d": 4}, "shares_of_the_lowest_empty_state_percent": {"Ta 5d": 73, "F 2p": 13, "Cl 3p": 7, "the rest": 7}}, "ground_state": {"method": "r²SCAN", "program": "our DFT code", "energy_above_hull_meV_per_atom": 26, "magnetic_order": "none"}, "notes_on_the_results": {"notes": ["The highest energy at which Cs 5p holds most of the states is −5.06 eV, and the next band begins 0.25 eV above that."]}, "run_times": {"this_property": ["Our DFT code, r²SCAN single point with density of states (16 atoms, 75 k-points, 500-point k-mesh for the density of states): 25 s on 16 vCPUs (Intel Xeon)."]}}